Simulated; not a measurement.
{"material": "amorphous Sc₀.₆Ti₀.₄O₁.₇ on GaN", "family": "amorphous insulators on GaN and silicon carbide", "design": {"channel": "GaN", "host": "Sc", "guest": "Ti", "share": 0.4, "nitrogen": 0}, "what": "one periodic stack of amorphous Sc₀.₆Ti₀.₄O₁.₇ and GaN(0001), with two interfaces", "formula": "Ga120Sc24Ti16H18N120O77", "method": "Quenched from the melt with the learned potential PET-MAD, and partly relaxed in r²SCAN with the channel's inner planes held. The barriers use this stack's line-up, HSE06 edges for the channel, and dielectric-dependent PBE0 edges for the vibrating glass. The channel is two mirrored halves, whose backs are capped with hydrogen and face each other across a gap.", "check_against_measurements": {"summary": "Barriers for holes were compared with 18 photoemission values from three groups, mostly of simple oxides on GaN. A change of insulator within one group's values was 0.63 eV off, against 1.03 eV for predicting no change, but among the metal oxides alone it was hardly better than predicting no change. Barriers for electrons failed the same check (1.6 eV off, no better than no change), and oxynitrides, the interface's own dipole and the other properties are unchecked.", "properties": {"barrier for holes": {"bar": "missed, with an error in a change of 0.63 eV, where 0.5 was allowed and predicting no change gives 1.03", "least_change_taken_as_resolved": "0.65 eV"}}, "failed": {"barrier for electrons": "an error in a change of 1.63 eV, against a bar of 0.50 and 1.60 for predicting no change"}}, "known_limit": "Against 12 measured cases on GaN and SiC, ten of this method's conduction edges were within about 0.8 eV, as often high as low. MgO's was about 3 eV too low, and that of an oxide of Al and Ti 1.5 eV too high. So a change in the barrier for electrons between insulators was no better than predicting none.", "caveats": ["By our own rule, a cell is partly crystallised if its cations' strongest Bragg peak is over half a perfect crystal's. Glassy ones have 0.15 to 0.4 of it, and some lie between.", "The hybrid's gaps of these glasses can miss those of real films by about 2 eV either way. Silica's is 9.9 eV against a measured 8.9 (Afanas'ev and Stesmans, 2000), and MgO's barriers on GaN are 2.3 eV for holes and 0.1 for electrons, against a measured 1.2 and 2.8 (Supardan and colleagues, 2019)."], "quench_ps": 13.8, "partly_crystallised": false, "strongest_bragg_peak_of_the_cations": 0.221, "barriers_ev": {"electrons": 1.116, "holes": 0.961}, "r2scan_gap_at_one_k_point_ev": 2.387, "largest_force_left_ev_angstrom": 0.084, "structure_from_learned_potential": {"lattice_angstrom": [[9.567, 5.524, 0.0], [-9.567, 5.524, 0.0], [0.0, 0.0, 44.371]], "sites_fractional": [["Ga", 0.0018, 0.5023, 0.6333], ["Ga", 0.1715, 0.8353, 0.6312], ["Ga", 0.0028, 0.0012, 0.6316], ["Ga", 0.1675, 0.3328, 0.6348], ["Ga", 0.3382, 0.6689, 0.6348], ["Ga", 0.3344, 0.1655, 0.6313], ["Ga", 0.5014, 0.4972, 0.6321], ["Ga", 0.6728, 0.8333, 0.632], ["Ga", 0.5047, 0.0044, 0.6306], ["Ga", 0.6726, 0.3359, 0.6311], ["Ga", 0.8361, 0.6661, 0.6331], ["Ga", 0.8374, 0.1675, 0.6322], ["N", 0.1715, 0.6673, 0.6189], ["N", 0.3373, 0.0017, 0.6166], ["N", 0.1677, 0.1689, 0.6178], ["N", 0.3331, 0.4997, 0.6192], ["N", 0.5042, 0.834, 0.6188], ["N", 0.503, 0.3317, 0.6179], ["N", 0.6687, 0.664, 0.6178], ["N", 0.8362, 0.0013, 0.6177], ["N", 0.6729, 0.1692, 0.6169], ["N", 0.8381, 0.5037, 0.6175], ["N", 0.0022, 0.8335, 0.6181], ["N", 0.0033, 0.3357, 0.6191], ["Ga", 0.1676, 0.6664, 0.5744], ["Ga", 0.3338, 0.0004, 0.5732], ["Ga", 0.1666, 0.1675, 0.5739], ["Ga", 0.3327, 0.4998, 0.5747], ["Ga", 0.5001, 0.8327, 0.5743], ["Ga", 0.5004, 0.3331, 0.5738], ["Ga", 0.6671, 0.666, 0.5739], ["Ga", 0.8336, 0.0003, 0.5737], ["Ga", 0.6678, 0.1671, 0.5734], ["Ga", 0.8344, 0.501, 0.5738], ["Ga", 0.9999, 0.833, 0.5739], ["Ga", 0.0008, 0.3339, 0.5745], ["N", 0.0, 0.5, 0.5594], ["N", 0.1667, 0.8333, 0.5594], ["N", 0.0, 0.0, 0.5594], ["N", 0.1667, 0.3333, 0.5594], ["N", 0.3333, 0.6667, 0.5594], ["N", 0.3333, 0.1667, 0.5594], ["N", 0.5, 0.5, 0.5594], ["N", 0.6667, 0.8333, 0.5594], ["N", 0.5, 0.0, 0.5594], ["N", 0.6667, 0.3333, 0.5594], ["N", 0.8333, 0.6667, 0.5594], ["N", 0.8333, 0.1667, 0.5594], ["Ga", 0.0, 0.5, 0.5153], ["Ga", 0.1667, 0.8333, 0.5153], ["Ga", 0.0, 0.0, 0.5153], ["Ga", 0.1667, 0.3333, 0.5153], ["Ga", 0.3333, 0.6667, 0.5153], ["Ga", 0.3333, 0.1667, 0.5153], ["Ga", 0.5, 0.5, 0.5153], ["Ga", 0.6667, 0.8333, 0.5153], ["Ga", 0.5, 0.0, 0.5153], ["Ga", 0.6667, 0.3333, 0.5153], ["Ga", 0.8333, 0.6667, 0.5153], ["Ga", 0.8333, 0.1667, 0.5153], ["N", 0.1667, 0.6667, 0.5009], ["N", 0.3333, 1.0, 0.5009], ["N", 0.1667, 0.1667, 0.5009], ["N", 0.3333, 0.5, 0.5009], ["N", 0.5, 0.8333, 0.5009], ["N", 0.5, 0.3333, 0.5009], ["N", 0.6667, 0.6667, 0.5009], ["N", 0.8333, 1.0, 0.5009], ["N", 0.6667, 0.1667, 0.5009], ["N", 0.8333, 0.5, 0.5009], ["N", 0.0, 0.8333, 0.5009], ["N", 1.0, 0.3333, 0.5009], ["Ga", 0.1667, 0.6667, 0.4567], ["Ga", 0.3333, 1.0, 0.4567], ["Ga", 0.1667, 0.1667, 0.4567], ["Ga", 0.3333, 0.5, 0.4567], ["Ga", 0.5, 0.8333, 0.4567], ["Ga", 0.5, 0.3333, 0.4567], ["Ga", 0.6667, 0.6667, 0.4567], ["Ga", 0.8333, 1.0, 0.4567], ["Ga", 0.6667, 0.1667, 0.4567], ["Ga", 0.8333, 0.5, 0.4567], ["Ga", 0.0, 0.8333, 0.4567], ["Ga", 1.0, 0.3333, 0.4567], ["N", 0.0, 0.5, 0.4423], ["N", 0.1667, 0.8333, 0.4423], ["N", 0.0, 0.0, 0.4423], ["N", 0.1667, 0.3333, 0.4423], ["N", 0.3333, 0.6667, 0.4423], ["N", 0.3333, 0.1667, 0.4423], ["N", 0.5, 0.5, 0.4423], ["N", 0.6667, 0.8333, 0.4423], ["N", 0.5, 0.0, 0.4423], ["N", 0.6667, 0.3333, 0.4423], ["N", 0.8333, 0.6667, 0.4423], ["N", 0.8333, 0.1667, 0.4423], ["Ga", 0.0, 0.5, 0.3982], ["Ga", 0.1667, 0.8333, 0.3982], ["Ga", 0.0, 0.0, 0.3982], ["Ga", 0.1667, 0.3333, 0.3982], ["Ga", 0.3333, 0.6667, 0.3982], ["Ga", 0.3333, 0.1667, 0.3982], ["Ga", 0.5, 0.5, 0.3982], ["Ga", 0.6667, 0.8333, 0.3982], ["Ga", 0.5, 0.0, 0.3982], ["Ga", 0.6667, 0.3333, 0.3982], ["Ga", 0.8333, 0.6667, 0.3982], ["Ga", 0.8333, 0.1667, 0.3982], ["N", 0.1667, 0.6667, 0.3838], ["N", 0.3333, 1.0, 0.3838], ["N", 0.1667, 0.1667, 0.3838], ["N", 0.3333, 0.5, 0.3838], ["N", 0.5, 0.8333, 0.3838], ["N", 0.5, 0.3333, 0.3838], ["N", 0.6667, 0.6667, 0.3838], ["N", 0.8333, 1.0, 0.3838], ["N", 0.6667, 0.1667, 0.3838], ["N", 0.8333, 0.5, 0.3838], ["N", 0.0, 0.8333, 0.3838], ["N", 1.0, 0.3333, 0.3838], ["H", 0.3333, 1.0, 0.3608], ["H", 0.1667, 0.1667, 0.3608], ["H", 0.3333, 0.5, 0.3608], ["H", 0.5, 0.8333, 0.3608], ["H", 0.6667, 0.6667, 0.3608], ["H", 0.6667, 0.1667, 0.3608], ["H", 0.8333, 0.5, 0.3608], ["H", 0.0, 0.8333, 0.3608], ["H", 1.0, 0.3333, 0.3608], ["Ga", 0.9983, 0.5056, 0.0003], ["Ga", 0.1655, 0.8352, 0.9978], ["Ga", 0.9954, 0.0007, 0.9996], ["Ga", 0.1649, 0.3369, 0.0015], ["Ga", 0.3359, 0.6749, 0.9966], ["Ga", 0.3314, 0.1673, 0.9994], ["Ga", 0.4965, 0.5015, 0.9989], ["Ga", 0.6683, 0.8397, 0.0015], ["Ga", 0.5005, 0.0036, 0.9967], ["Ga", 0.6649, 0.3355, 0.0021], ["Ga", 0.8288, 0.6681, 0.9997], ["Ga", 0.8329, 0.1712, 0.0024], ["N", 0.1667, 0.6702, 0.0132], ["N", 0.3337, 0.002, 0.013], ["N", 0.1646, 0.1666, 0.0139], ["N", 0.3322, 0.506, 0.0134], ["N", 0.5007, 0.8397, 0.0137], ["N", 0.4965, 0.3347, 0.0141], ["N", 0.6614, 0.6672, 0.0142], ["N", 0.8364, 0.0068, 0.0158], ["N", 0.6636, 0.1668, 0.0148], ["N", 0.8307, 0.504, 0.0149], ["N", 0.9985, 0.835, 0.0134], ["N", 0.0004, 0.3395, 0.0151], ["Ga", 0.1675, 0.6675, 0.0576], ["Ga", 0.3339, 0.0, 0.0575], ["Ga", 0.1664, 0.1661, 0.0583], ["Ga", 0.3339, 0.502, 0.0578], ["Ga", 0.4996, 0.8344, 0.0578], ["Ga", 0.4991, 0.3336, 0.0584], ["Ga", 0.6658, 0.6663, 0.0583], ["Ga", 0.8342, 0.0008, 0.0592], ["Ga", 0.6653, 0.1654, 0.0586], ["Ga", 0.8334, 0.5009, 0.0588], ["Ga", 0.0003, 0.8335, 0.0579], ["Ga", 0.0003, 0.3345, 0.0589], ["N", 0.0, 0.5, 0.073], ["N", 0.1667, 0.8333, 0.073], ["N", 0.0, 0.0, 0.073], ["N", 0.1667, 0.3333, 0.073], ["N", 0.3333, 0.6667, 0.073], ["N", 0.3333, 0.1667, 0.073], ["N", 0.5, 0.5, 0.073], ["N", 0.6667, 0.8333, 0.073], ["N", 0.5, 0.0, 0.073], ["N", 0.6667, 0.3333, 0.073], ["N", 0.8333, 0.6667, 0.073], ["N", 0.8333, 0.1667, 0.073], ["Ga", 0.0, 0.5, 0.1171], ["Ga", 0.1667, 0.8333, 0.1171], ["Ga", 0.0, 0.0, 0.1171], ["Ga", 0.1667, 0.3333, 0.1171], ["Ga", 0.3333, 0.6667, 0.1171], ["Ga", 0.3333, 0.1667, 0.1171], ["Ga", 0.5, 0.5, 0.1171], ["Ga", 0.6667, 0.8333, 0.1171], ["Ga", 0.5, 0.0, 0.1171], ["Ga", 0.6667, 0.3333, 0.1171], ["Ga", 0.8333, 0.6667, 0.1171], ["Ga", 0.8333, 0.1667, 0.1171], ["N", 0.1667, 0.6667, 0.1315], ["N", 0.3333, 1.0, 0.1315], ["N", 0.1667, 0.1667, 0.1315], ["N", 0.3333, 0.5, 0.1315], ["N", 0.5, 0.8333, 0.1315], ["N", 0.5, 0.3333, 0.1315], ["N", 0.6667, 0.6667, 0.1315], ["N", 0.8333, 1.0, 0.1315], ["N", 0.6667, 0.1667, 0.1315], ["N", 0.8333, 0.5, 0.1315], ["N", 0.0, 0.8333, 0.1315], ["N", 1.0, 0.3333, 0.1315], ["Ga", 0.1667, 0.6667, 0.1756], ["Ga", 0.3333, 1.0, 0.1756], ["Ga", 0.1667, 0.1667, 0.1756], ["Ga", 0.3333, 0.5, 0.1756], ["Ga", 0.5, 0.8333, 0.1756], ["Ga", 0.5, 0.3333, 0.1756], ["Ga", 0.6667, 0.6667, 0.1756], ["Ga", 0.8333, 1.0, 0.1756], ["Ga", 0.6667, 0.1667, 0.1756], ["Ga", 0.8333, 0.5, 0.1756], ["Ga", 0.0, 0.8333, 0.1756], ["Ga", 1.0, 0.3333, 0.1756], ["N", 0.0, 0.5, 0.19], ["N", 0.1667, 0.8333, 0.19], ["N", 0.0, 0.0, 0.19], ["N", 0.1667, 0.3333, 0.19], ["N", 0.3333, 0.6667, 0.19], ["N", 0.3333, 0.1667, 0.19], ["N", 0.5, 0.5, 0.19], ["N", 0.6667, 0.8333, 0.19], ["N", 0.5, 0.0, 0.19], ["N", 0.6667, 0.3333, 0.19], ["N", 0.8333, 0.6667, 0.19], ["N", 0.8333, 0.1667, 0.19], ["Ga", 0.0, 0.5, 0.2341], ["Ga", 0.1667, 0.8333, 0.2341], ["Ga", 0.0, 0.0, 0.2341], ["Ga", 0.1667, 0.3333, 0.2341], ["Ga", 0.3333, 0.6667, 0.2341], ["Ga", 0.3333, 0.1667, 0.2341], ["Ga", 0.5, 0.5, 0.2341], ["Ga", 0.6667, 0.8333, 0.2341], ["Ga", 0.5, 0.0, 0.2341], ["Ga", 0.6667, 0.3333, 0.2341], ["Ga", 0.8333, 0.6667, 0.2341], ["Ga", 0.8333, 0.1667, 0.2341], ["N", 0.1667, 0.6667, 0.2486], ["N", 0.3333, 1.0, 0.2486], ["N", 0.1667, 0.1667, 0.2486], ["N", 0.3333, 0.5, 0.2486], ["N", 0.5, 0.8333, 0.2486], ["N", 0.5, 0.3333, 0.2486], ["N", 0.6667, 0.6667, 0.2486], ["N", 0.8333, 1.0, 0.2486], ["N", 0.6667, 0.1667, 0.2486], ["N", 0.8333, 0.5, 0.2486], ["N", 0.0, 0.8333, 0.2486], ["N", 1.0, 0.3333, 0.2486], ["H", 0.3333, 1.0, 0.2715], ["H", 0.1667, 0.1667, 0.2715], ["H", 0.3333, 0.5, 0.2715], ["H", 0.5, 0.8333, 0.2715], ["H", 0.6667, 0.6667, 0.2715], ["H", 0.6667, 0.1667, 0.2715], ["H", 0.8333, 0.5, 0.2715], ["H", 0.0, 0.8333, 0.2715], ["H", 1.0, 0.3333, 0.2715], ["O", 0.1566, 0.1753, 0.9106], ["Sc", 0.1772, 0.9469, 0.8607], ["Ti", 0.2959, 0.2892, 0.8747], ["O", 0.9854, 0.0374, 0.802], ["Ti", 0.3093, 0.332, 0.9385], ["O", 0.0262, 0.7509, 0.85], ["O", 0.4605, 0.4657, 0.9575], ["Sc", 0.1396, 0.9842, 0.9308], ["O", 0.7052, 0.7193, 0.7233], ["O", 0.027, 0.8623, 0.72], ["O", 0.2665, 0.1915, 0.7771], ["O", 0.2004, 0.8668, 0.672], ["Sc", 0.3782, 0.1023, 0.7626], ["O", 0.9857, 0.439, 0.8587], ["Ti", 0.8491, 0.7131, 0.8666], ["O", 0.1555, 0.1446, 0.7208], ["O", 0.688, 0.2562, 0.8477], ["Sc", 0.8204, 0.2328, 0.8757], ["O", 0.2895, 0.6861, 0.8273], ["O", 0.1512, 0.3179, 0.6775], ["O", 0.6969, 0.5735, 0.8911], ["O", 0.7105, 0.8822, 0.9616], ["Sc", 0.6895, 0.164, 0.8089], ["Ti", 0.8349, 0.3461, 0.9413], ["O", 0.5601, 0.192, 0.7835], ["O", 0.5107, 0.7896, 0.7297], ["Ti", 0.6886, 0.1679, 0.6929], ["Sc", 0.7706, 0.936, 0.8163], ["O", 0.7063, 0.3395, 0.6719], ["O", 0.9904, 0.5199, 0.7303], ["O", 0.47, 0.894, 0.8988], ["Sc", 0.5111, 0.1917, 0.9323], ["O", 0.4748, 0.2977, 0.7365], ["O", 0.8509, 0.3774, 0.7876], ["O", 0.7111, 0.2962, 0.9059], ["O", 0.0016, 0.514, 0.6751], ["Ti", 0.7015, 0.9489, 0.7469], ["O", 0.2018, 0.6407, 0.8962], ["O", 0.9482, 0.846, 0.9042], ["O", 0.9956, 0.9936, 0.6739], ["O", 0.5254, 0.0314, 0.6718], ["Sc", 0.9788, 0.1644, 0.9314], ["O", 0.7979, 0.8116, 0.8454], ["O", 0.0801, 0.6507, 0.7907], ["O", 0.3546, 0.679, 0.6772], ["O", 0.8005, 0.0765, 0.9057], ["O", 0.1853, 0.1374, 0.8494], ["Sc", 0.681, 0.3703, 0.7596], ["Sc", 0.4064, 0.3977, 0.7673], ["O", 0.3086, 0.1589, 0.6724], ["Sc", 0.4083, 0.8812, 0.7061], ["O", 0.6833, 0.8084, 0.7772], ["O", 0.2367, 0.7299, 0.727], ["Sc", 0.295, 0.8045, 0.927], ["Sc", 0.5201, 0.653, 0.6988], ["O", 0.1577, 0.3128, 0.9595], ["O", 0.8454, 0.2014, 0.9604], ["O", 0.5089, 0.0231, 0.9537], ["Ti", 0.1902, 0.9916, 0.6964], ["Ti", 0.2515, 0.8107, 0.8041], ["O", 0.9152, 0.7784, 0.7734], ["Sc", 0.1585, 0.5429, 0.7067], ["Sc", 0.3613, 0.323, 0.7016], ["O", 0.8636, 0.991, 0.7248], ["Sc", 0.9488, 0.546, 0.8265], ["O", 0.3288, 0.1708, 0.9558], ["Sc", 0.0455, 0.7163, 0.7499], ["Sc", 0.6299, 0.3892, 0.8686], ["O", 0.3539, 0.7146, 0.9566], ["Sc", 0.3571, 0.5438, 0.8322], ["Ti", 0.8508, 0.8229, 0.696], ["O", 0.6203, 0.503, 0.7786], ["O", 0.4871, 0.6849, 0.8603], ["Ti", 0.1264, 0.4677, 0.8855], ["O", 0.4873, 0.4827, 0.6733], ["O", 0.9854, 0.3419, 0.9112], ["O", 0.6961, 0.8124, 0.6727], ["O", 0.8366, 0.1606, 0.6751], ["O", 0.9797, 0.9937, 0.956], ["O", 0.4395, 0.2825, 0.9004], ["Sc", 0.3671, 0.6737, 0.7616], ["O", 0.331, 0.0113, 0.7208], ["O", 0.7808, 0.5416, 0.8416], ["Ti", 0.0595, 0.1974, 0.8253], ["O", 0.8467, 0.6667, 0.6758], ["O", 0.0736, 0.3185, 0.7956], ["O", 0.1827, 0.5014, 0.7527], ["O", 0.1725, 0.852, 0.9564], ["O", 0.6591, 0.7778, 0.9123], ["O", 0.3146, 0.4434, 0.9042], ["Ti", 0.8445, 0.4866, 0.7017], ["Ti", 0.0142, 0.1662, 0.7031], ["O", 0.2569, 0.9611, 0.9006], ["O", 0.9857, 0.27, 0.7304], ["O", 0.6168, 0.9712, 0.8307], ["O", 0.1882, 0.373, 0.854], ["O", 0.6674, 0.3221, 0.9603], ["O", 0.1898, 0.9187, 0.7755], ["O", 0.392, 0.8555, 0.7789], ["O", 0.4503, 0.417, 0.8528], ["O", 0.9622, 0.4996, 0.9589], ["O", 0.322, 0.9372, 0.8363], ["Sc", 0.0729, 0.0088, 0.7652], ["O", 0.7612, 0.0694, 0.7777], ["Ti", 0.0073, 0.3808, 0.7644], ["Ti", 0.8134, 0.8144, 0.936], ["Sc", 0.5279, 0.5975, 0.8944], ["O", 0.4035, 0.553, 0.79], ["O", 0.3911, 0.4927, 0.7278], ["O", 0.8919, 0.1482, 0.8409], ["Ti", 0.7374, 0.6785, 0.7629], ["Sc", 0.625, 0.9394, 0.9277], ["O", 0.8058, 0.6811, 0.9587], ["Sc", 0.4488, 0.8478, 0.8551], ["O", 0.62, 0.0404, 0.724], ["O", 0.8013, 0.5644, 0.7347], ["O", 0.7493, 0.3118, 0.7226]]}, "structure_after_r2scan": {"lattice_angstrom": [[9.567, 5.524, 0.0], [-9.567, 5.524, 0.0], [0.0, 0.0, 44.371]], "sites_fractional": [["Ga", 0.0008, 0.5, 0.6338], ["Ga", 0.169, 0.8334, 0.6305], ["Ga", 0.0023, 0.9995, 0.6318], ["Ga", 0.1655, 0.3303, 0.635], ["Ga", 0.3369, 0.6657, 0.6354], ["Ga", 0.333, 0.1629, 0.6312], ["Ga", 0.5007, 0.4948, 0.6323], ["Ga", 0.6708, 0.8308, 0.6327], ["Ga", 0.5017, 0.0004, 0.631], ["Ga", 0.6709, 0.3331, 0.6319], ["Ga", 0.8354, 0.6663, 0.6328], ["Ga", 0.8362, 0.1651, 0.6325], ["N", 0.1702, 0.6647, 0.6192], ["N", 0.3363, 0.9996, 0.6165], ["N", 0.1668, 0.1673, 0.6179], ["N", 0.3323, 0.4974, 0.6196], ["N", 0.5024, 0.831, 0.6191], ["N", 0.5023, 0.3295, 0.6179], ["N", 0.6672, 0.6625, 0.6178], ["N", 0.835, 0.9989, 0.618], ["N", 0.6709, 0.1664, 0.6175], ["N", 0.8367, 0.5014, 0.6182], ["N", 0.0008, 0.8326, 0.6174], ["N", 0.0015, 0.3337, 0.6191], ["Ga", 0.1675, 0.6659, 0.5746], ["Ga", 0.3339, 0.0003, 0.5732], ["Ga", 0.1664, 0.1673, 0.574], ["Ga", 0.3325, 0.4996, 0.5749], ["Ga", 0.5, 0.8323, 0.5745], ["Ga", 0.5005, 0.333, 0.5739], ["Ga", 0.6669, 0.666, 0.574], ["Ga", 0.8334, 0.9999, 0.574], ["Ga", 0.6675, 0.1668, 0.5738], ["Ga", 0.8342, 0.5006, 0.5741], ["Ga", 0.9997, 0.8332, 0.5737], ["Ga", 0.0006, 0.3336, 0.5746], ["N", 0.0, 0.5, 0.5594], ["N", 0.1667, 0.8333, 0.5594], ["N", 0.0, 0.0, 0.5594], ["N", 0.1667, 0.3333, 0.5594], ["N", 0.3333, 0.6667, 0.5594], ["N", 0.3333, 0.1667, 0.5594], ["N", 0.5, 0.5, 0.5594], ["N", 0.6667, 0.8333, 0.5594], ["N", 0.5, 0.0, 0.5594], ["N", 0.6667, 0.3333, 0.5594], ["N", 0.8333, 0.6667, 0.5594], ["N", 0.8333, 0.1667, 0.5594], ["Ga", 0.0, 0.5, 0.5153], ["Ga", 0.1667, 0.8333, 0.5153], ["Ga", 0.0, 0.0, 0.5153], ["Ga", 0.1667, 0.3333, 0.5153], ["Ga", 0.3333, 0.6667, 0.5153], ["Ga", 0.3333, 0.1667, 0.5153], ["Ga", 0.5, 0.5, 0.5153], ["Ga", 0.6667, 0.8333, 0.5153], ["Ga", 0.5, 0.0, 0.5153], ["Ga", 0.6667, 0.3333, 0.5153], ["Ga", 0.8333, 0.6667, 0.5153], ["Ga", 0.8333, 0.1667, 0.5153], ["N", 0.1667, 0.6667, 0.5009], ["N", 0.3333, 1.0, 0.5009], ["N", 0.1667, 0.1667, 0.5009], ["N", 0.3333, 0.5, 0.5009], ["N", 0.5, 0.8333, 0.5009], ["N", 0.5, 0.3333, 0.5009], ["N", 0.6667, 0.6667, 0.5009], ["N", 0.8333, 1.0, 0.5009], ["N", 0.6667, 0.1667, 0.5009], ["N", 0.8333, 0.5, 0.5009], ["N", 0.0, 0.8333, 0.5009], ["N", 1.0, 0.3333, 0.5009], ["Ga", 0.1667, 0.6667, 0.4567], ["Ga", 0.3333, 1.0, 0.4567], ["Ga", 0.1667, 0.1667, 0.4567], ["Ga", 0.3333, 0.5, 0.4567], ["Ga", 0.5, 0.8333, 0.4567], ["Ga", 0.5, 0.3333, 0.4567], ["Ga", 0.6667, 0.6667, 0.4567], ["Ga", 0.8333, 1.0, 0.4567], ["Ga", 0.6667, 0.1667, 0.4567], ["Ga", 0.8333, 0.5, 0.4567], ["Ga", 0.0, 0.8333, 0.4567], ["Ga", 1.0, 0.3333, 0.4567], ["N", 0.0, 0.5, 0.4423], ["N", 0.1667, 0.8333, 0.4423], ["N", 0.0, 0.0, 0.4423], ["N", 0.1667, 0.3333, 0.4423], ["N", 0.3333, 0.6667, 0.4423], ["N", 0.3333, 0.1667, 0.4423], ["N", 0.5, 0.5, 0.4423], ["N", 0.6667, 0.8333, 0.4423], ["N", 0.5, 0.0, 0.4423], ["N", 0.6667, 0.3333, 0.4423], ["N", 0.8333, 0.6667, 0.4423], ["N", 0.8333, 0.1667, 0.4423], ["Ga", 0.0, 0.5, 0.3982], ["Ga", 0.1667, 0.8333, 0.3982], ["Ga", 0.0, 0.0, 0.3982], ["Ga", 0.1667, 0.3333, 0.3982], ["Ga", 0.3333, 0.6667, 0.3982], ["Ga", 0.3333, 0.1667, 0.3982], ["Ga", 0.5, 0.5, 0.3982], ["Ga", 0.6667, 0.8333, 0.3982], ["Ga", 0.5, 0.0, 0.3982], ["Ga", 0.6667, 0.3333, 0.3982], ["Ga", 0.8333, 0.6667, 0.3982], ["Ga", 0.8333, 0.1667, 0.3982], ["N", 0.1667, 0.6667, 0.3838], ["N", 0.3333, 1.0, 0.3838], ["N", 0.1667, 0.1667, 0.3838], ["N", 0.3333, 0.5, 0.3838], ["N", 0.5, 0.8333, 0.3838], ["N", 0.5, 0.3333, 0.3838], ["N", 0.6667, 0.6667, 0.3838], ["N", 0.8333, 1.0, 0.3838], ["N", 0.6667, 0.1667, 0.3838], ["N", 0.8333, 0.5, 0.3838], ["N", 0.0, 0.8333, 0.3838], ["N", 1.0, 0.3333, 0.3838], ["H", 0.3333, 1.0, 0.3608], ["H", 0.1667, 0.1667, 0.3608], ["H", 0.3333, 0.5, 0.3608], ["H", 0.5, 0.8333, 0.3608], ["H", 0.6667, 0.6667, 0.3608], ["H", 0.6667, 0.1667, 0.3608], ["H", 0.8333, 0.5, 0.3608], ["H", 0.0, 0.8333, 0.3608], ["H", 1.0, 0.3333, 0.3608], ["Ga", 0.998, 0.5035, 0.9999], ["Ga", 0.1652, 0.8335, 0.9973], ["Ga", 0.9951, 0.9981, 0.9994], ["Ga", 0.163, 0.3343, 0.0018], ["Ga", 0.3364, 0.6748, 0.9957], ["Ga", 0.3318, 0.1651, 0.9995], ["Ga", 0.495, 0.4988, 0.9992], ["Ga", 0.6679, 0.8378, 0.0018], ["Ga", 0.5009, 0.0022, 0.9971], ["Ga", 0.6652, 0.3344, 0.0022], ["Ga", 0.8277, 0.6659, 0.0001], ["Ga", 0.8323, 0.1694, 0.0026], ["N", 0.1669, 0.6688, 0.0127], ["N", 0.3333, 0.9995, 0.013], ["N", 0.1647, 0.1646, 0.014], ["N", 0.3306, 0.5049, 0.0132], ["N", 0.5002, 0.8378, 0.0138], ["N", 0.4968, 0.333, 0.0144], ["N", 0.6604, 0.6654, 0.0145], ["N", 0.8365, 0.0052, 0.0158], ["N", 0.6637, 0.1659, 0.0151], ["N", 0.8314, 0.5026, 0.0149], ["N", 0.9981, 0.833, 0.0134], ["N", 0.9994, 0.3381, 0.0153], ["Ga", 0.1675, 0.6674, 0.0573], ["Ga", 0.3337, 0.9996, 0.0575], ["Ga", 0.1664, 0.1657, 0.0583], ["Ga", 0.3335, 0.5021, 0.0577], ["Ga", 0.4992, 0.834, 0.0577], ["Ga", 0.4991, 0.3333, 0.0585], ["Ga", 0.6655, 0.666, 0.0584], ["Ga", 0.8343, 0.0007, 0.0592], ["Ga", 0.6652, 0.1654, 0.0587], ["Ga", 0.8335, 0.5008, 0.0587], ["Ga", 0.0004, 0.8334, 0.0578], ["Ga", 0.0002, 0.3345, 0.059], ["N", 0.0, 0.5, 0.073], ["N", 0.1667, 0.8333, 0.073], ["N", 0.0, 0.0, 0.073], ["N", 0.1667, 0.3333, 0.073], ["N", 0.3333, 0.6667, 0.073], ["N", 0.3333, 0.1667, 0.073], ["N", 0.5, 0.5, 0.073], ["N", 0.6667, 0.8333, 0.073], ["N", 0.5, 0.0, 0.073], ["N", 0.6667, 0.3333, 0.073], ["N", 0.8333, 0.6667, 0.073], ["N", 0.8333, 0.1667, 0.073], ["Ga", 0.0, 0.5, 0.1171], ["Ga", 0.1667, 0.8333, 0.1171], ["Ga", 0.0, 0.0, 0.1171], ["Ga", 0.1667, 0.3333, 0.1171], ["Ga", 0.3333, 0.6667, 0.1171], ["Ga", 0.3333, 0.1667, 0.1171], ["Ga", 0.5, 0.5, 0.1171], ["Ga", 0.6667, 0.8333, 0.1171], ["Ga", 0.5, 0.0, 0.1171], ["Ga", 0.6667, 0.3333, 0.1171], ["Ga", 0.8333, 0.6667, 0.1171], ["Ga", 0.8333, 0.1667, 0.1171], ["N", 0.1667, 0.6667, 0.1315], ["N", 0.3333, 1.0, 0.1315], ["N", 0.1667, 0.1667, 0.1315], ["N", 0.3333, 0.5, 0.1315], ["N", 0.5, 0.8333, 0.1315], ["N", 0.5, 0.3333, 0.1315], ["N", 0.6667, 0.6667, 0.1315], ["N", 0.8333, 1.0, 0.1315], ["N", 0.6667, 0.1667, 0.1315], ["N", 0.8333, 0.5, 0.1315], ["N", 0.0, 0.8333, 0.1315], ["N", 1.0, 0.3333, 0.1315], ["Ga", 0.1667, 0.6667, 0.1756], ["Ga", 0.3333, 1.0, 0.1756], ["Ga", 0.1667, 0.1667, 0.1756], ["Ga", 0.3333, 0.5, 0.1756], ["Ga", 0.5, 0.8333, 0.1756], ["Ga", 0.5, 0.3333, 0.1756], ["Ga", 0.6667, 0.6667, 0.1756], ["Ga", 0.8333, 1.0, 0.1756], ["Ga", 0.6667, 0.1667, 0.1756], ["Ga", 0.8333, 0.5, 0.1756], ["Ga", 0.0, 0.8333, 0.1756], ["Ga", 1.0, 0.3333, 0.1756], ["N", 0.0, 0.5, 0.19], ["N", 0.1667, 0.8333, 0.19], ["N", 0.0, 0.0, 0.19], ["N", 0.1667, 0.3333, 0.19], ["N", 0.3333, 0.6667, 0.19], ["N", 0.3333, 0.1667, 0.19], ["N", 0.5, 0.5, 0.19], ["N", 0.6667, 0.8333, 0.19], ["N", 0.5, 0.0, 0.19], ["N", 0.6667, 0.3333, 0.19], ["N", 0.8333, 0.6667, 0.19], ["N", 0.8333, 0.1667, 0.19], ["Ga", 0.0, 0.5, 0.2341], ["Ga", 0.1667, 0.8333, 0.2341], ["Ga", 0.0, 0.0, 0.2341], ["Ga", 0.1667, 0.3333, 0.2341], ["Ga", 0.3333, 0.6667, 0.2341], ["Ga", 0.3333, 0.1667, 0.2341], ["Ga", 0.5, 0.5, 0.2341], ["Ga", 0.6667, 0.8333, 0.2341], ["Ga", 0.5, 0.0, 0.2341], ["Ga", 0.6667, 0.3333, 0.2341], ["Ga", 0.8333, 0.6667, 0.2341], ["Ga", 0.8333, 0.1667, 0.2341], ["N", 0.1667, 0.6667, 0.2486], ["N", 0.3333, 1.0, 0.2486], ["N", 0.1667, 0.1667, 0.2486], ["N", 0.3333, 0.5, 0.2486], ["N", 0.5, 0.8333, 0.2486], ["N", 0.5, 0.3333, 0.2486], ["N", 0.6667, 0.6667, 0.2486], ["N", 0.8333, 1.0, 0.2486], ["N", 0.6667, 0.1667, 0.2486], ["N", 0.8333, 0.5, 0.2486], ["N", 0.0, 0.8333, 0.2486], ["N", 1.0, 0.3333, 0.2486], ["H", 0.3333, 1.0, 0.2715], ["H", 0.1667, 0.1667, 0.2715], ["H", 0.3333, 0.5, 0.2715], ["H", 0.5, 0.8333, 0.2715], ["H", 0.6667, 0.6667, 0.2715], ["H", 0.6667, 0.1667, 0.2715], ["H", 0.8333, 0.5, 0.2715], ["H", 0.0, 0.8333, 0.2715], ["H", 1.0, 0.3333, 0.2715], ["O", 0.1481, 0.1572, 0.9119], ["Sc", 0.1604, 0.9195, 0.8571], ["Ti", 0.2849, 0.2604, 0.8766], ["O", 0.9816, 0.0266, 0.801], ["Ti", 0.2981, 0.3165, 0.9406], ["O", 0.0046, 0.7249, 0.8497], ["O", 0.4498, 0.4543, 0.9588], ["Sc", 0.1191, 0.9601, 0.9286], ["O", 0.7093, 0.7285, 0.7246], ["O", 0.0237, 0.8637, 0.7217], ["O", 0.2713, 0.1643, 0.777], ["O", 0.1874, 0.8621, 0.671], ["Sc", 0.3823, 0.0702, 0.7632], ["O", 0.9683, 0.4217, 0.8576], ["Ti", 0.829, 0.6854, 0.8657], ["O", 0.1644, 0.1456, 0.7208], ["O", 0.673, 0.2289, 0.8482], ["Sc", 0.8023, 0.2057, 0.8764], ["O", 0.3181, 0.6753, 0.816], ["O", 0.1429, 0.3154, 0.6772], ["O", 0.6829, 0.5478, 0.8913], ["O", 0.705, 0.8764, 0.9619], ["Sc", 0.6973, 0.1492, 0.8091], ["Ti", 0.8328, 0.3389, 0.9411], ["O", 0.5657, 0.1757, 0.7843], ["O", 0.4966, 0.7702, 0.7307], ["Ti", 0.6814, 0.1532, 0.6927], ["Sc", 0.7625, 0.9125, 0.8144], ["O", 0.6973, 0.3302, 0.6733], ["O", 0.9882, 0.5022, 0.733], ["O", 0.4537, 0.8796, 0.8978], ["Sc", 0.5126, 0.1835, 0.933], ["O", 0.4876, 0.2759, 0.737], ["O", 0.8531, 0.3617, 0.7895], ["O", 0.7039, 0.2811, 0.9063], ["O", 0.9983, 0.5048, 0.676], ["Ti", 0.6962, 0.9295, 0.7446], ["O", 0.1918, 0.6198, 0.8938], ["O", 0.9273, 0.8279, 0.9049], ["O", 0.9985, 0.9932, 0.6742], ["O", 0.5166, 0.0173, 0.6724], ["Sc", 0.9647, 0.1462, 0.9319], ["O", 0.7779, 0.7873, 0.8455], ["O", 0.0714, 0.6264, 0.7896], ["O", 0.3515, 0.6696, 0.6782], ["O", 0.7839, 0.0539, 0.9072], ["O", 0.1707, 0.1157, 0.8498], ["Sc", 0.6856, 0.3503, 0.7602], ["Sc", 0.4126, 0.3698, 0.7676], ["O", 0.3102, 0.1534, 0.6722], ["Sc", 0.3988, 0.8658, 0.7074], ["O", 0.6517, 0.7741, 0.7779], ["O", 0.2057, 0.7283, 0.7216], ["Sc", 0.275, 0.783, 0.924], ["Sc", 0.5194, 0.6427, 0.6999], ["O", 0.1458, 0.3001, 0.9602], ["O", 0.8437, 0.1971, 0.9609], ["O", 0.5133, 0.0216, 0.9545], ["Ti", 0.1865, 0.9866, 0.696], ["Ti", 0.2475, 0.7911, 0.7995], ["O", 0.9018, 0.7609, 0.7747], ["Sc", 0.1614, 0.5433, 0.7076], ["Sc", 0.386, 0.3136, 0.7024], ["O", 0.868, 0.9972, 0.7244], ["Sc", 0.9277, 0.523, 0.8243], ["O", 0.3309, 0.1653, 0.9563], ["Sc", 0.0368, 0.7045, 0.748], ["Sc", 0.6137, 0.3623, 0.8679], ["O", 0.3582, 0.7186, 0.9555], ["Sc", 0.3438, 0.5094, 0.8325], ["Ti", 0.8526, 0.8251, 0.6953], ["O", 0.6283, 0.4828, 0.7786], ["O", 0.458, 0.656, 0.8618], ["Ti", 0.105, 0.4447, 0.8833], ["O", 0.4921, 0.4776, 0.6735], ["O", 0.972, 0.3208, 0.9103], ["O", 0.6904, 0.8099, 0.6736], ["O", 0.832, 0.1558, 0.6753], ["O", 0.9728, 0.9817, 0.9564], ["O", 0.4272, 0.2412, 0.8975], ["Sc", 0.4103, 0.6748, 0.7714], ["O", 0.3273, 0.0034, 0.7203], ["O", 0.7605, 0.5174, 0.8409], ["Ti", 0.0515, 0.1833, 0.8251], ["O", 0.8496, 0.6774, 0.6749], ["O", 0.0921, 0.3232, 0.7978], ["O", 0.2144, 0.53, 0.7548], ["O", 0.1673, 0.8434, 0.9558], ["O", 0.636, 0.751, 0.9143], ["O", 0.3142, 0.4178, 0.9054], ["Ti", 0.8429, 0.4661, 0.7023], ["Ti", 0.0252, 0.1728, 0.705], ["O", 0.2234, 0.9216, 0.8978], ["O", 0.0176, 0.2837, 0.7341], ["O", 0.6123, 0.9485, 0.8307], ["O", 0.173, 0.3495, 0.8564], ["O", 0.6691, 0.3199, 0.9606], ["O", 0.1771, 0.8945, 0.7754], ["O", 0.3908, 0.8627, 0.7733], ["O", 0.4379, 0.3968, 0.8544], ["O", 0.9641, 0.4921, 0.9585], ["O", 0.3038, 0.8974, 0.8347], ["Sc", 0.0776, 0.0018, 0.7643], ["O", 0.7502, 0.0389, 0.7773], ["Ti", 0.0384, 0.4043, 0.7664], ["Ti", 0.7973, 0.7982, 0.9364], ["Sc", 0.5146, 0.5737, 0.894], ["O", 0.4118, 0.5154, 0.7928], ["O", 0.4104, 0.4745, 0.7294], ["O", 0.881, 0.1365, 0.8392], ["Ti", 0.73, 0.6593, 0.7624], ["Sc", 0.6, 0.9121, 0.9284], ["O", 0.798, 0.6696, 0.9594], ["Sc", 0.4406, 0.8267, 0.8534], ["O", 0.6169, 0.0245, 0.724], ["O", 0.7999, 0.5544, 0.7327], ["O", 0.7567, 0.2951, 0.7228]]}, "definitions": "The barrier for holes is the channel's valence edge less the insulator's, and that for electrons is the insulator's conduction edge less the channel's. By our own rule, the glass's valence edge passes over one filled level for every 20 anions, which in oxides usually puts it 0.2 to 0.7 eV under the highest, and with nitrogen can put it further. Its conduction edge passes over up to as many empty levels that are spread over fewer than ten atoms.", "run_times": ["r²SCAN and HSE06 on the channel's crystal (4 atoms): 11 s on 16 vCPUs (Intel Xeon).", "melt, quench and vibrations of the glass with PET-MAD, 6 runs (108 atoms): 1,281 to 2,616 s each on 4 vCPUs (AMD EPYC, Intel Xeon).", "r²SCAN relaxation of the glass in the DFT code, 6 runs (108 atoms): 129 to 663 s each on 16 vCPUs (AMD EPYC, Intel Xeon).", "levels of the glass in the DFT code, once with HSE06 and twice with dielectric-dependent PBE0, 6 runs (108 atoms): 391 to 522 s each on 16 vCPUs (AMD EPYC, Intel Xeon).", "melt and quench of the insulator on the channel with PET-MAD, 10 runs (285 atoms): 726 to 2,627 s each on 16 vCPUs (AMD EPYC, Intel Xeon).", "r²SCAN relaxation of the stack in the DFT code, 10 runs (375 atoms): 384 to 716 s each on 16 vCPUs (AMD EPYC, Intel Xeon)."]}